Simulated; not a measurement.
{"step": "CH2CHCHCCHCH* → CHCHCCHCH* + CH2*", "face": "Cu(111)", "about": "Part of a network of reactions for the thermal atomic layer deposition of Cu on itself. The slab was cut from the crystal at rev-vdW-DF2's lattice (a = 3.608 Å), and is 6.2 Å thick, with its lowest 50% of atoms held. In rev-vdW-DF2's tests of this slab with Cl, CO and an adatom, a finer k-mesh than the energies' moved an energy of adsorption by up to 0.02 eV (1.4%), a wider cell (where the site was the same) by 0.03 eV (2.2%), and more held layers by 0.04 eV (3.0%), where the percentages are of those energies' mean size.", "method": "Plane-wave PAW DFT in our DFT code. rev-vdW-DF2 made the structures and vibrations, from starts that learned potentials proposed, and r²SCAN+rVV10, optB88-vdW and RPBE are single points on those structures. optB88-vdW is close kin to rev-vdW-DF2, so their agreement shows little, and RPBE has no dispersion, so it binds large fragments too weakly. A star marks what is adsorbed. Each fragment is alone in its cell on a clean face, where a film that grows is crowded and rough. Energies are electronic, with no zero-point energy unless they say so. The slab is Cu64, with its lowest 32 atoms held, in a cell of 0.90 nm² by 22.5 Å, with a dipole correction. Its k-mesh is 2×2 shifted for structures and 4×4 shifted for energies, which are extrapolated from a Gaussian smearing of 0.2 eV. Each energy had a search for lower electronic states. rev-vdW-DF2's also tested for a magnet, and the other methods have spin only where it found one. Wavenumbers are with the slab held still, so by the reduced mass the stretch of a bond to one of its atoms is too low, by up to about half where that atom is much the lighter. Reactants and products are each at their lowest found, and apart, from runs that aren't among those timed here. Atoms count as bonded within 1.22 times the sum of their covalent radii plus 0.1 Å, and hollows of different stacking aren't told apart.", "search": "The learned potential PET-MAD began 18 scans and 40 guesses with the bonds half made, and refined the lowest, which it also tried at 24 other places. Another learned potential climbed from 32 copies of the lowest tops. DFT tried 1 of the lowest paths, and a lower one may exist. Moves between sites and conformers are taken to be faster than the step. One calculator jumped between all these structures, which is the likely cause of any warning on its trajectory's energy.", "known_errors": ["Against 15 barriers of small molecules on Ru, Rh, Ir and NiAl, derived from measurements (three are those of functionals that match molecular beams, one of them RPBE), the mean absolute error was 0.41 eV (46% of the mean size) in rev-vdW-DF2, 0.50 (55%) in r²SCAN+rVV10, 0.35 (39%) in optB88-vdW and 0.16 (18%) in RPBE. On average rev-vdW-DF2 put the 7 from the gas 0.56 eV (77%) too low, the 5 splittings on the surface 0.29 eV (31%) too low and the 3 recombinations 0.28 eV (22%) too high. In rev-vdW-DF2, 29 differences between them of over 0.2 eV (0.87 on average) were 58% off, and 86% had the right sign. So rev-vdW-DF2 missed our pass mark (0.2 eV and 25%, with differences under 50% off and 85% right in sign). RPBE met it. Trends between faces are barely tested. No measured case had a halogen, a precursor or a large ligand, or was on Mo or a silicide.", "A random 162 steps were searched again on PET-MAD alone, about three times as hard and from another seed. In rev-vdW-DF2 its top was over 0.1 eV lower (about 14% of a typical barrier) in 24, and that much higher in 11. Only 10 of the lower ones were converged saddles that lead to the products, and those were at most 0.5 eV lower.", "As a test of the program alone, VASP made r²SCAN+rVV10 single points on the same structures for 1099 steps of smaller fragments without spin. Its barriers differed from our DFT code's by a mean 0.004 eV (0.6% of their mean size), and by at most 0.03."], "outcome": "The top is a saddle that was converged on DFT's forces, with a negative curvature along its mode. DFT relaxations from its two sides gave the structures before and after it. Those could stop at 0.05 eV/Å, so either may be a shelf and no true minimum.", "top_above_the_reactants_eV": {"rev-vdW-DF2": 1.55, "r²SCAN+rVV10": 1.45, "optB88-vdW": 1.61, "RPBE": 1.63, "range": "0.18 eV, 12% of their mean size (0.16 eV without RPBE)"}, "reaction_energy_eV": {"rev-vdW-DF2": 1.39, "r²SCAN+rVV10": 1.21, "optB88-vdW": 1.45, "RPBE": 1.44, "range": "0.24 eV, 17% of their mean size (0.24 eV without RPBE)", "signs": "agree"}, "rates": {"about": "By transition-state theory, at kT/h over the highest in free energy of the top and the two sides, with no tunnelling, diffusion or count of equivalent paths. Where two fragments meet, a constant is per site, and is to be multiplied by both coverages. The adsorbate's atoms vibrate harmonically on a rigid slab, with imaginary modes and those under 50 cm⁻¹ raised to that, which understates the entropy of what is loosely bound.", "°C": [200, 300, 400], "forward": {"rev-vdW-DF2_zero_point_change_to_the_top_eV": -0.14, "rev-vdW-DF2_prefactor_over_the_top_at_300_°C_per_s": "5.9e+12", "log10_rate_constant_per_s": {"rev-vdW-DF2": [-2.4, 0.4, 2.3], "r²SCAN+rVV10": [-1.2, 1.3, 3.1], "optB88-vdW": [-3.0, -0.2, 1.8], "RPBE": [-3.2, -0.3, 1.7], "range": [2.0, 1.6, 1.4], "range_without_RPBE": [1.8, 1.5, 1.3]}}, "backward": {"rev-vdW-DF2_zero_point_change_to_the_top_eV": 0.03, "rev-vdW-DF2_prefactor_over_the_top_at_300_°C_per_s": "3.6e+12", "log10_rate_constant_per_s": {"rev-vdW-DF2": [10.6, 10.9, 11.2], "r²SCAN+rVV10": [9.8, 10.3, 10.6], "optB88-vdW": [10.6, 11.0, 11.2], "RPBE": [10.2, 10.6, 10.9], "range": [0.8, 0.7, 0.6], "range_without_RPBE": [0.8, 0.7, 0.6]}}}, "in_rev-vdW-DF2": {"apart": {"CH2CHCHCCHCH*": "C to 3 Cu; C to 1 Cu (×4); C to 2 Cu", "CH2*": "C to 3 Cu", "CHCHCCHCH*": "C to 3 Cu (×3); C to 1 Cu (×2)"}, "along_the_path": {"before": {"eV_against_the_top_on_the_structures_mesh": -1.68, "parting_C8–C10_Å": 1.4, "bonded": "C to 3 Cu; C to 1 Cu (×4); C to 2 Cu"}, "top": {"eV_against_the_top_on_the_structures_mesh": 0.0, "parting_C8–C10_Å": 2.51, "bonded": "C to 3 Cu (×3); C to 1 Cu (×2); C to 2 Cu"}, "after": {"eV_against_the_top_on_the_structures_mesh": 0.0, "parting_C8–C10_Å": 2.81, "bonded": "C to 3 Cu (×4); C to 1 Cu (×2)"}}, "at_the_top": {"bonds_to_the_slab_Å": {"C1–Cu(s)": [1.99, 2.17, 2.23], "C3–Cu(s)": [2.24], "C5–Cu(s)": [1.96, 2.27, 2.37], "C6–Cu(s)": [2.27], "C8–Cu(s)": [1.94, 2.21], "C10–Cu(s)": [1.97, 2.07, 2.12]}, "own_bonds_Å": {"C1–C3": 1.4, "C3–C5": 1.43, "C5–C6": 1.42, "C6–C8": 1.41}, "bader_charge_e": -1.43, "bader_charges_e": {"C1": -0.4, "C3": -0.06, "C5": -0.31, "C6": -0.07, "C8": -0.32, "C10": -0.47}, "work_function_eV": {"clean": 5.02, "with_it": 4.22}, "d_band_centre_of_the_bonded_atoms_when_clean_eV": -2.44, "largest_move_of_a_slab_atom_Å": 0.15, "wavenumbers_cm-1": "74 121 154 178 213 259 315 332 371 382 402 459 466 523 581 619 721 767 775 877 910 1001 1081 1172 1192 1210 1235 1308 1369 1382 2915 2917 2939 2945 2963 3005", "structure_Å": "C1 0.00 0.00 1.57; H2 0.83 0.36 2.20; C3 -1.25 0.19 2.17; H4 -1.30 0.73 3.13; C5 -2.49 -0.23 1.59; C6 -3.72 0.13 2.22; H7 -3.67 0.66 3.19; C8 -4.98 -0.15 1.68; H9 -5.84 0.09 2.32; C10 -5.18 -2.65 1.50; H11 -6.04 -2.70 2.19; H12 -4.28 -2.72 2.13; Cu(s) 0.03 -1.34 0.09; Cu(s) -1.32 1.01 0.08; Cu(s) 1.21 0.92 0.02; Cu(s) -2.54 -1.34 -0.03; Cu(s) -3.91 0.99 0.13; Cu(s) -5.20 -1.26 0.10; Cu(s) -3.90 -3.53 0.05; Cu(s) -6.39 -3.53 0.07"}}, "doubts": ["Some of these results are doubtful; see the notes after them."], "notes_on_the_results": {"doubts": ["On a rigid slab the saddle has no imaginary mode, so its lowest one is left out of the rates."]}, "run_times": ["a search for a fragment's poses with the learned potential PET-MAD (76 atoms): 701 s on 16 vCPUs (AMD EPYC).", "a search for a step's saddles with the learned potential PET-MAD (76 atoms): 868 s on 16 vCPUs (AMD EPYC).", "rev-vdW-DF2 search for a saddle and its ends in our DFT code, with the learned potential PET-MAD choosing the steps (76 atoms): 351 s on 16 vCPUs (Intel Xeon).", "rev-vdW-DF2 relaxation of a slab in our DFT code (64 atoms): 33 s on 16 vCPUs (AMD EPYC).", "rev-vdW-DF2 single point on a slab in our DFT code, with a search for lower electronic states, 3 runs (64 to 76 atoms): 61 to 339 s each on 16 vCPUs (AMD EPYC, Intel Xeon).", "r²SCAN+rVV10 single point on a slab in our DFT code, with a search for lower electronic states, 2 runs (64 to 76 atoms): 156 to 238 s each on 16 vCPUs (AMD EPYC).", "optB88-vdW single point on a slab in our DFT code, with a search for lower electronic states, 2 runs (64 to 76 atoms): 51 to 63 s each on 16 vCPUs (AMD EPYC).", "RPBE single point on a slab in our DFT code, with a search for lower electronic states, 2 runs (64 to 76 atoms): 42 to 48 s each on 16 vCPUs (AMD EPYC).", "searches for saddles and their ends with a learned potential, and not DFT (76 atoms): 32 s on one shared H100.", "rev-vdW-DF2 force constants of an adsorbate by finite differences in our DFT code, 2 runs (76 atoms): 443 to 619 s each on 16 vCPUs (AMD EPYC)."]}